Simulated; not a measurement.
{"title": "Selective deposition: a molecule's loss from a full layer of triazole [1,2,4-triazole] on bare Cu(111), by H₂O [water]", "notation": "A star marks what is bound to the surface. Where an atom or a bond is called the face's, it may be the layer's.", "scope": "Only a few sorts of loss were searched, and “the by-product” is whatever leaves the layer. The co-reactant has to react within the layer. Any that splits elsewhere on the metal and diffuses in is left out. What leaves may be another tautomer than the inhibitor's.", "series": [{"series": "Selective deposition: a molecule's loss from a layer of triazole [1,2,4-triazole] on each surface, by H₂O [water]", "what_changes": "the surface"}, {"series": "Selective deposition: a molecule's loss from a layer of each inhibitor on bare Cu(111), by H₂O [water]", "what_changes": "the inhibitor"}, {"series": "Selective deposition: a molecule's loss from a layer of triazole [1,2,4-triazole] on bare Cu(111), by each co-reactant", "what_changes": "the co-reactant"}], "method": {"slab": "The slab was cut from the bulk crystal, with 4 atomic layers. The lowest 2 are held at the bulk's places. Its pattern was then repeated in a wider cell. It carries a layer of C₂H₂N₃ from triazole, held by N–Cu bonds (triazole → C₂H₂N₃* + ½ H₂), with 8 in the cell, or 5.4 per nm². Learned potentials proposed that packing, and it's full by our own criterion. For each sort of loss up to three molecules were tried, from the half that the potential finds better held (or the nearest pairs, for a disulfide), and the easiest is given. A weaker one may go sooner, and the last ones later. For this record DFT relaxed all but the 54 held atoms of the slab's 164 (Cu₁₀₈C₁₆H₁₆N₂₄), in a periodic cell of 13.08 by 13.08 Å at 120° (1.48 nm²) that is 25 Å high.", "dft": "Plane-wave PAW DFT, with a cutoff of 540 eV (around which the plane waves fade out), a 2×2 mesh of k-points shifted from Γ by 0.5 and 0.5 of a step, Gaussian smearing of 0.2 eV and a dipole correction. Each gas is one molecule in a box, at the same cutoff. Structures were converged on r²SCAN+rVV10's own forces, to 0.03 eV/Å unless a doubt says otherwise, by our optimiser, in which a learned potential only chooses the next point. Each energy is then a single point with a search for lower electronic states, magnetic ones included. The values in optB88-vdW, rev-vdW-DF2 and RPBE are such single points on r²SCAN+rVV10's structures, and not those methods' own minima or saddles. RPBE has no dispersion term, so can put a state that dispersion binds, as it does a large adsorbed molecule, far too high.", "search_for_poses": "The bound state is the lowest unreacted one that the searches for reactions met, so only places near the reacting sites were tried.", "search_for_reactions": "The sorts of reaction were chosen by rule, from the molecule's groups and the face's sites. Each was searched with the potential PET-MAD (PET-MAD-S 1.6, learned from r²SCAN without spin), with D3(BJ) added, from many docked starts at a few sites of each kind, by climbing from half-made bonds and by driving them. DFT followed the likeliest paths of the likeliest sorts, going by their tops and by how firmly their products are held. A product is its own path's, where one was joined, and a lower one may lie at another site. No barrier was searched for between the gas, the bound state and a path's own start. A lower path, or another reaction altogether, may exist.", "warnings": "The optimiser's points go through the program's interface for dynamics, which can warn of a trajectory's energy whenever the search jumps to an unrelated structure. A real change of electronic state at a given structure shows against its single point, and is then listed as a doubt.", "states": "All of these are r²SCAN+rVV10's, unless a key names another method. An atom's number is its place in the cell, and a bonded neighbour is any atom within about 1.3 times the sum of the covalent radii, which at a saddle can be a mere contact. An imaginary wavenumber is from DFT's curvature along a direction that the optimiser's model gave, so its size is a lower limit. Where a molecule has no bound empty level, its LUMO is a state of its box. A d band's centre is taken from 10 eV below the Fermi level to 5 eV above. The dipole is the whole cell's, and is positive where its positive end is on top. Positions are those of the molecule and the atoms that hold it, with the vacuum along +z."}, "known_errors": ["This method's transition states missed our check against measurements: r²SCAN+rVV10 put 18 of 19, mostly of small molecules on silicon and metals, lower against the gas than experiments do, and was off by 0.38 eV on average (76% of their mean size, or 3.7 decades in a rate at 250 °C), and rev-vdW-DF2 by 0.30 eV (59%). A second check judged r²SCAN+rVV10's mean errors by pass marks that we fixed beforehand. Its measurements are mostly of small molecules, and its desorptions mostly of weakly bound ones, near 200 K. The 55 free-energy barriers to desorption from metals were 22% off, mostly too high, which passes, but is no better than guessing one value for all (rev-vdW-DF2 was 30% off, mostly too low, and misses). Without Au and Ag r²SCAN+rVV10's error is 32%, which would miss. The 31 on bare oxides and graphite were 18% off, which passes (rev-vdW-DF2 was 29% off, and misses). The 20 prefactors of desorption were 1.5 decades off, mostly too high, which only just passes, but is no better than guessing one value for all. The 16 free-energy barriers to a first reaction on metals were 26% off, mostly too low, which misses (rev-vdW-DF2 was 26% off, mostly too low, and misses). The 14 free-energy barriers to a layer's decomposition on metals were 51% off, mostly too high, which misses, and is no better than guessing one value for all (rev-vdW-DF2 was 50% off, and misses). The worst was four times too high, in a perfect layer that left its fragments no free site, and 3 more layers gave no value. The 10 chances that a precursor reacts at a collision were 4.2 decades off, too high in 8, which misses, and is no better than guessing one value for all (rev-vdW-DF2 was 4.0 decades off, too high in 8, and misses). About half of those references are our estimates from the dose that saturates a face, whereas the calculation is for its best site. The 12 chances that H₂ or CH₄ reacts at a collision with a metal were 1.6 decades off, too high in 12, which passes (rev-vdW-DF2 was 1.0 decades off, too high in 10, and passes). The 43 full layers' densities were 27% off, which misses. On metals the outcome was right for 42 of 43 molecules that react on heating, and 18 of 27 that leave whole, which misses. Another 5 of its slowest cases hadn't ended. No rate was checked for a precursor of Mo, Ru or Hf, on a native oxide, or for any precursor on a layer.", "Outside the rates, energies are electronic ones, extrapolated to no smearing, with no zero-point, thermal or entropy terms and no spin–orbit coupling. They hold for this slab and coverage, and the slab's size wasn't varied for this case.", "The layer is one small, perfect patch, and its neighbours' rearranging adds noise to every energy. A molecule beside a gap, a step or an earlier loss may go much sooner. One that has made further bonds to the face or to its neighbours, which this layer leaves out, may go much later.", "These are calculated steps on ideal slabs, and no forecast of whether or where a film grows, even where the methods agree. A rule that we built on such steps called 22 of 50 published cases of selective deposition rightly (44%), where always saying “no selectivity” gets 25."], "doubts": ["Some of these results are doubtful; see the notes after them."], "binding": {"value": {"quantity": "adsorption energy, which is negative where it binds. With its sign turned it's the barrier to desorption, if none lies in the way of adsorption", "eV": {"r²SCAN+rVV10": -0.39, "optB88-vdW": -0.2, "rev-vdW-DF2": -0.17, "RPBE": 0.68}, "agreement": "The slab's 3 methods with dispersion agree on the sign, and span 0.22 eV, or 56% of r²SCAN+rVV10's value. RPBE, without dispersion, has the opposite sign to r²SCAN+rVV10."}, "held_by": "1 bond between its O and the face's Cu and 2 hydrogen bonds between its H and the face's N", "shortest_distances_Å": {"its O to the face's Cu": 2.07, "its H to the face's N": 1.86}, "states": {"the surface alone": {"bonded_neighbours_Å": {"Cu100": "9 Cu at 2.39 to 2.53", "N162": "C158 1.35, N161 1.39, Cu82 2.05, Cu104 2.14"}, "bader_charges_e": {"Cu100": 0.03, "N162": -0.87}, "work_function_eV": 5.89, "d_band_centres_from_the_fermi_level_eV": {"Cu100": -2.7}, "dipole_e_Å": -0.79}, "the free molecule": {"bonded_neighbours_Å": {"O165": "H166 0.96, H167 0.96", "H167": "O165 0.96"}, "bader_charges_e": {"O165": -1.13, "H167": 0.57}, "homo_lumo_gap_eV": {"r²SCAN+rVV10": 7.22}}, "the bound molecule": {"bonded_neighbours_Å": {"Cu100": "O165 2.07, 9 Cu at 2.47 to 2.59", "N162": "C158 1.33, N161 1.39, Cu82 2.05", "O165": "H166 0.97, H167 0.98, Cu100 2.07", "H167": "O165 0.98"}, "bader_charges_e": {"Cu100": 0.17, "N162": -0.86, "O165": -1.19, "H167": 0.61, "sum over the atoms from the gas": 0.03}, "work_function_eV": 5.85, "dipole_e_Å": -0.75}}, "vibrations": {"method": "r²SCAN+rVV10, harmonic, with imaginary wavenumbers written as negative", "moving_atoms": "H2N2O", "zero_point_energy_less_the_reactants_eV": 0.11, "wavenumbers_per_cm": [3639, 3518, 1617, 1041, 1033, 885, 872, 683, 598, 489, 461, 351, 280, 249, 196]}, "positions_Å": "Cu82 -1.52 4.99 12.19; Cu100 -1.45 7.57 12.16; C158 -0.81 4.56 15.38; N161 0.59 5.04 13.81; N162 -0.76 4.89 14.09; O165 -1.44 7.56 14.23; H166 -0.57 7.89 14.49; H167 -1.40 6.60 14.43"}, "reactions": [{"sort": "the group's replacement by the co-reactant", "equation": "C₂H₂N₃* + H₂O → triazole + OH*", "outcome": "DFT joined no sound path from the reactants to the product. Nor did it find a saddle near the proposed top.", "doubts": ["Some of these results are doubtful; see the notes after them."], "values": [{"quantity": "barrier, from the bound molecule to the constrained top", "eV": {"r²SCAN+rVV10": 0.35, "optB88-vdW": 0.24, "rev-vdW-DF2": 0.25, "RPBE": 0.04}, "agreement": "The slab's 3 methods with dispersion span 0.11 eV, or 31% of r²SCAN+rVV10's value."}, {"quantity": "energy of the constrained top, from the reactants apart", "eV": {"r²SCAN+rVV10": -0.04, "optB88-vdW": 0.03, "rev-vdW-DF2": 0.09, "RPBE": 0.72}, "agreement": "The slab's 3 methods with dispersion disagree on the sign, and span 0.13 eV, about a value near zero. RPBE, without dispersion, has the opposite sign to r²SCAN+rVV10."}, {"quantity": "reaction energy with the by-product in the gas, from the reactants apart", "eV": {"r²SCAN+rVV10": 0.63, "optB88-vdW": 0.52, "rev-vdW-DF2": 0.47, "RPBE": -0.68}, "agreement": "The slab's 3 methods with dispersion agree on the sign, and span 0.16 eV, or 25% of r²SCAN+rVV10's value. RPBE, without dispersion, has the opposite sign to r²SCAN+rVV10."}], "states": [{"state": "the constrained top", "lengths_Å": {"H166–N112": 1.41, "O165–H166": 1.1, "O165–Cu83": 2.13, "N112–Cu83": 3.22, "N113–Cu86": 2.6, "N113–Cu103": 2.02}, "bonded_neighbours_Å": {"Cu83": "O165 2.13, 9 Cu at 2.45 to 2.56", "Cu86": "9 Cu at 2.42 to 2.55", "Cu103": "N113 2.02, 9 Cu at 2.42 to 2.61", "N112": "C111 1.33, N113 1.37", "N113": "C109 1.35, N112 1.37, Cu103 2.02", "O165": "H167 0.97, H166 1.10, Cu83 2.13", "H166": "O165 1.10"}, "bader_charges_e": {"Cu83": 0.17, "Cu86": 0.07, "Cu103": 0.21, "N112": -0.84, "N113": -0.83, "O165": -1.21, "H166": 0.62}, "work_function_eV": 5.77, "dipole_e_Å": -0.69}, {"state": "the surface after the step", "is": "a minimum", "lengths_Å": {"O165–Cu89": 2.02}, "bonded_neighbours_Å": {"Cu89": "O165 2.02, 9 Cu at 2.46 to 2.59", "Cu94": "O165 2.01, 9 Cu at 2.44 to 2.57", "Cu99": "O165 2.06, 9 Cu at 2.45 to 2.59", "O165": "H167 0.96, Cu94 2.01, Cu89 2.02, Cu99 2.06"}, "bader_charges_e": {"Cu89": 0.2, "Cu94": 0.21, "Cu99": 0.2, "O165": -1.2}, "work_function_eV": 5.78, "dipole_e_Å": -0.69, "other_bonds_since_the_reactants": "Cu94–O165 and Cu99–O165 formed, and Cu104–N162 and Cu107–N147 parted"}], "positions_Å": {"the constrained top": "Cu83 -1.43 2.58 12.12; Cu86 0.72 1.19 12.09; Cu89 -5.80 4.93 12.18; Cu99 -3.56 6.31 12.23; Cu103 -1.40 0.02 12.28; C109 0.34 -0.12 14.80; C111 -0.60 1.14 16.16; N112 -1.30 1.24 15.04; N113 -0.69 0.42 14.13; C116 -5.03 4.22 15.18; N117 -4.21 4.76 16.07; C118 -3.59 5.72 15.37; N119 -4.00 5.78 14.10; N120 -4.96 4.80 13.98; H121 -5.71 3.40 15.39; H122 -2.88 6.40 15.79; O165 -2.35 3.21 13.93; H166 -2.02 2.33 14.50; H167 -2.01 3.98 14.40", "the surface after the step": "Cu83 -1.51 2.60 12.16; Cu86 0.73 1.17 12.17; Cu89 -5.85 5.01 12.15; Cu94 -3.67 3.74 12.11; Cu99 -3.62 6.31 12.16; Cu103 -1.41 -0.06 12.17; C109 -0.09 0.46 15.09; C111 -1.23 2.21 15.31; N112 -1.20 1.98 14.00; N113 -0.46 0.83 13.84; O165 -4.38 4.97 13.52; H167 -4.41 4.60 14.41"}, "notes_on_the_results": {"doubts": ["Its top is no saddle, but a structure on the way that stands in for one, so it's rough.", "By the adsorbed complex, Cu103–N113 parted too. The energies include that."]}}], "rates": {"about": "Rates are by transition-state theory, from each named method's energies on r²SCAN+rVV10's structures, with a value for each temperature. The spread is the range of the methods' logarithms. rev-vdW-DF2 and optB88-vdW are close kin, so their agreement shows little. Gases are ideal, with their translation, rigid rotation, symmetry number and spin. Calculated vibrations are r²SCAN+rVV10's harmonic ones, of the whole molecule and of the surface's light atoms that it engages. A small imaginary one counts as real, and any under 50 cm⁻¹ is raised to that. Estimated vibrations come from a rule of ours, which turns a gas's rigid motions into soft vibrations and is fitted to calculated ones, so their prefactors are only typical ones. On 919 calculated states, most of them outside that fit, it misses the free energy's thermal part by 12% on average (about 13-fold in a rate at 280 °C), and by far more with bulky ligands, so it's shifted to match a like calculated state where there is one. Every site is taken to cover 0.2 nm², to match the calculated one, to ignore its neighbours and to trap each molecule that strikes it while it's empty. Desorption follows from that by detailed balance. “At once” marks a constant over kT/h, about 10¹³ s⁻¹, where this theory fails and no spread is given. A reaction's rate is how fast an unreacted site is converted for good, if that were its only reaction. A layer's group that leaves as a molecule counts as lost only once it's in the gas. The rate includes the wait for a molecule, so it can't exceed the collisions, and methods that all reach that limit may still differ on the barrier. Tunnelling, other conformers and a weakly bound molecule's free gliding are left out, so the spread isn't the whole error. These are single steps on an ideal face, and not rates of growth. An estimate of a top's vibrations is raised by 0.13 eV at 500 K, which is the median excess of the calculated ones in like losses.", "celsius": [150, 250, 350, 450], "gas_pressure_Pa": 10, "log10_collisions_with_a_site_per_second": [4.8, 4.7, 4.7, 4.7], "the_whole_molecule": {"vibrations": "calculated", "entropy_of_adsorption_J_per_mol_K_at_250_C_and_1_bar": -154, "desorption": {"log10_rate_constant_per_second": {"r²SCAN+rVV10": ["at once", "at once", "at once", "at once"], "rev-vdW-DF2": ["at once", "at once", "at once", "at once"], "optB88-vdW": ["at once", "at once", "at once", "at once"]}}, "log10_share_of_sites_taken_if_it_did_not_react": {"r²SCAN+rVV10": [-8.4, -9.1, -9.6, -9.9], "rev-vdW-DF2": [-11.1, -11.3, -11.4, -11.5], "optB88-vdW": [-10.6, -10.9, -11.1, -11.2], "spread": [2.7, 2.2, 1.8, 1.6]}}, "reactions": [{"equation": "C₂H₂N₃* + H₂O → triazole + OH*", "note": "A constrained structure stands in for its transition state, so its rate is rough.", "vibrations": "calculated and estimated", "over_its_transition_state_from_the_bound_molecule": {"log10_prefactor_per_second_at_250_C": 14.0, "arrhenius_activation_energy_eV_at_250_C": {"r²SCAN+rVV10": 0.35, "rev-vdW-DF2": 0.26, "optB88-vdW": 0.24}, "log10_rate_constant_per_second": {"r²SCAN+rVV10": [9.9, 10.7, 11.2, 11.6], "rev-vdW-DF2": [11.0, 11.6, 12.0, 12.3], "optB88-vdW": [11.2, 11.7, 12.1, 12.4], "spread": [1.3, 1.0, 0.9, 0.8]}}, "log10_chance_that_a_colliding_molecule_reacts_before_it_leaves": {"r²SCAN+rVV10": [-5.7, -4.3, -3.5, -3.1], "rev-vdW-DF2": [-4.9, -4.4, -4.1, -3.8], "optB88-vdW": [-4.6, -4.0, -3.7, -3.5], "spread": [1.1, 0.4, 0.6, 0.7]}, "log10_rate_per_site_per_second": {"r²SCAN+rVV10": [-0.9, 0.4, 1.2, 1.5], "rev-vdW-DF2": [-0.1, 0.3, 0.6, 0.8], "optB88-vdW": [0.2, 0.7, 1.0, 1.2], "spread": [1.1, 0.4, 0.6, 0.7]}}]}, "notes_on_the_results": {"doubts": ["The layer is crowded, in that its weakest molecule gains 0.3 eV less than a lone one in r²SCAN+rVV10. Any one molecule's loss can relieve that, so a fast loss may only thin the layer.", "The face has rearranged under the bound molecule, in that 2 of its Cu–N bonds parted. The binding includes that, and no barrier to it was searched for."]}, "run_times": ["r²SCAN+rVV10 relaxation, with the learned potential PET-MAD choosing the steps, 5 runs (159 to 167 atoms): 151 to 585 s each on 16 vCPUs (AMD EPYC, Intel Xeon).", "r²SCAN+rVV10 single point, with a search for lower electronic states, 6 runs (159 to 167 atoms): 1,088 to 2,194 s each on 16 vCPUs (AMD EPYC, Intel Xeon).", "r²SCAN+rVV10 relaxation of a molecule in the DFT code, with the learned potential PET-MAD choosing the steps, 2 runs (3 to 8 atoms): 14 to 42 s each on 8 vCPUs (AMD EPYC, Intel Xeon).", "r²SCAN+rVV10 single point of a molecule in the DFT code, with a search for lower electronic states, 2 runs (3 to 8 atoms): 15 to 45 s each on 8 vCPUs (AMD EPYC, Intel Xeon).", "search for the step's paths with the learned potential PET-MAD and D3(BJ) (167 atoms): 6,259 s on 32 vCPUs (AMD EPYC).", "r²SCAN+rVV10 search for saddles and their ends in the DFT code, with the learned potential PET-MAD choosing the steps (167 atoms): 54,022 s on 16 vCPUs (Intel Xeon).", "search for the lowest product with the learned potential PET-MAD and D3(BJ) (167 atoms): 750 s on 32 vCPUs (AMD EPYC).", "r²SCAN+rVV10 search near a path's top in the DFT code, with the learned potential PET-MAD choosing the steps, 2 runs (167 atoms): 745 to 1,349 s each on 16 vCPUs (Intel Xeon).", "rev-vdW-DF2 single point, with a search for lower electronic states, 4 runs (159 to 167 atoms): 579 to 970 s each on 16 vCPUs (AMD EPYC, Intel Xeon).", "optB88-vdW single point, with a search for lower electronic states, 4 runs (159 to 167 atoms): 477 to 789 s each on 16 vCPUs (AMD EPYC, Intel Xeon).", "RPBE single point, with a search for lower electronic states, 4 runs (159 to 167 atoms): 429 to 1,699 s each on 16 vCPUs (AMD EPYC, Intel Xeon).", "anneals by molecular dynamics, and relaxations with a learned potential, and not DFT (159 atoms): 32 s on one shared H100.", "rev-vdW-DF2 single point of a molecule in the DFT code, with a search for lower electronic states, 2 runs (3 to 8 atoms): 9 to 41 s each on 8 vCPUs (AMD EPYC, Intel Xeon).", "optB88-vdW single point of a molecule in the DFT code, with a search for lower electronic states, 2 runs (3 to 8 atoms): 16 to 40 s each on 8 vCPUs (AMD EPYC, Intel Xeon).", "RPBE single point of a molecule in the DFT code, with a search for lower electronic states, 2 runs (3 to 8 atoms): 6 to 22 s each on 8 vCPUs (AMD EPYC, Intel Xeon).", "r²SCAN+rVV10 force constants by finite differences in the DFT code, 4 runs (159 to 167 atoms): 1,011 to 2,135 s each on 16 vCPUs (AMD EPYC, Intel Xeon).", "r²SCAN+rVV10 force constants by finite differences in the DFT code, 2 runs (3 to 8 atoms): 57 to 134 s each on 8 vCPUs (AMD EPYC)."]}